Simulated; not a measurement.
{"material": "Im-3m Fe(110) on Pm-3m HoHg(110)", "family": "joints between two conductors", "design": {"substrate": "HoHg", "film": "Fe", "fit": 1}, "method": "One abrupt interface between two stoichiometric slabs in vacuum, at 0 K, with the film strained to the substrate. Indices are on the axes of each space group's standard setting. Each crystal was relaxed beforehand in r²SCAN+rVV10 in VASP. The learned potential PET-MAD ranked its faces and endings, and with D3 chose the arrangement, and but for magnetic metals and some other magnets set the film's thinning and inner displacements and each slab's far face, which DFT holds as they are. r²SCAN+rVV10 in our DFT code (PAW, 480 eV, dipole correction) relaxed up to 6 Å on each side of the interface, and the same atoms of each slab alone, for up to three pairs of endings. The values are those of the pair with the highest work of separation less the cost of its two cuts, which is the potential's less what the bare slabs gain in DFT.", "check_against_measurements": {"summary": "The works were compared with published values for 30 pairs. The 6 pairs of solid elements, whose values rest on estimated surface energies, were 0.27 J/m² off (root mean square), but the 24 of a metal on a carbide, nitride or boride, mostly measured as liquid drops and then raised by 28% (the median by which the solid metals' calculated surface energies exceed their liquids' measured surface tensions), were 1.3 J/m² too high on average, and their differences hardly beat predicting none (1.15 against 1.26 J/m²). The work functions of 41 faces, nearly all of elements, were 0.31 eV off, and 0.11 eV too low on average. Works between other compounds, and the distance, are unchecked. About a fifth of the library was added after this comparison: most of its magnets, ordered alloys and semimetals, every crystal of over 24 atoms, and those with Pr, Nd or a noble gas.", "properties": {"work of separation": {"bar": "missed, with an error in a change of 1.18 J/m², against a bar of 0.45 and 1.44 for predicting no change", "least_change_taken_as_resolved": "1.45 J/m²"}, "contact potential": {"bar": "missed, with an error in a change of 0.41 eV, against a bar of 0.30 and 0.82 for predicting no change", "least_change_taken_as_resolved": "0.45 eV"}}}, "known_limit": "Where our DFT code holds a lanthanide's 4f shell in the core, it uses pslibrary's PAW files with an added f projector. That projector was set by agreement with VASP, so a repeat in VASP isn't wholly independent.", "warnings": ["The 4f electrons of Ho are held in the core, as for a trivalent atom, by pslibrary's PAW files with an added f projector that was set by agreement with VASP.", "Nothing tests how far the two crystals would react in time, or whether this interface could be grown. Other faces, endings or oxygen contents can give very different values."], "substrate": {"formula": "HoHg", "space_group": "Pm-3m", "lattice_lengths_A": [3.66, 3.66, 3.66], "face": "(110)", "cells_in_the_ending": 1, "outer_planes_before_relaxing": "HoHg, HoHg at 2.6 Å", "on_the_relaxed_bare_face": "each element's outermost atom lies at a depth of 0.0 Å for Ho and 0.1 Å for Hg", "bare_work_function_eV": 3.79}, "film": {"formula": "Fe", "space_group": "Im-3m", "lattice_lengths_A": [2.855, 2.855, 2.855], "face": "(110)", "cells_in_the_ending": 1, "outer_planes_before_relaxing": "Fe, Fe at 2.0 Å", "note": "The lattice lengths are the unstrained crystal's, and the bare levels the strained film's.", "bare_work_function_eV": 4.61}, "fit": "6 cells of Fe(110) on 2 of HoHg(110), with [1-1-1] along [1-10], in 37.9 Å² and 56 atoms; the film is strained by +4.7% and +4.7% in the plane and −5.1% along its normal", "values": {"work_of_separation_J_per_m2": 2.96, "shortest_distance_across_A": 2.54, "contact_potential_eV": 0.82}, "standard_errors": {}, "definitions": {"work_of_separation_J_per_m2": "The energy to part the interface into two relaxed slabs, with the film still strained.", "shortest_distance_across_A": "The shortest distance between an atom of the substrate and one of the film.", "contact_potential_eV": "The film's work function less the substrate's, on the bare faces that join."}, "search": ["the learned potential PET-MAD, with D3's dispersion, relaxed 32 placings, and has a work of separation of 3.40 J/m² for this one", "HoHg ends, before relaxing and in one cell of its face, in HoHg, HoHg at 2.6 Å", "the potential has no spin, and was given Y in place of Ho and Cr in place of Fe", "in the search, ferromagnetic Fe kept its bulk's structure throughout"], "other_endings": [], "bonding": "shortest distance across 2.54 Å (Fe–Ho, the film's atom first); contacts within 1.17 times their covalent radii and 0.7 Å of both atoms' shortest: Fe–Ho 13.2 per nm² at 2.54–3.08 Å, Fe–Hg 15.8 per nm² at 2.72–2.95 Å", "structure": {"cell_A": [[0.0, 5.176, 0.0], [-7.32, 0.0, 0.0], [0.0, 0.0, 35.84]], "symbols": "Ho Hg Ho Hg Ho Hg Ho Hg Ho Hg Ho Hg Ho Hg Ho Hg Ho Hg Ho Hg Fe Fe Fe Fe Fe Fe Fe Fe Fe Fe Fe Fe Fe Fe Fe Fe Fe Fe Fe Fe Fe Fe Fe Fe Fe Fe Fe Fe Fe Fe Fe Fe Fe Fe Fe Fe", "substrate_atoms": 20, "positions_from_the_learned_potential_A": [[-3.66, 5.17, 6.63], [-1.83, 2.58, 6.61], [-3.66, 2.58, 9.27], [-1.83, 5.17, 9.24], [-3.66, 0.0, 11.9], [-1.83, 2.59, 11.9], [-3.66, 2.59, 14.6], [-1.83, 0.01, 14.46], [-3.66, 0.01, 17.2], [-1.79, 2.52, 17.2], [-0.0, 5.17, 6.63], [-5.49, 2.58, 6.61], [-7.32, 2.58, 9.27], [-5.49, 5.17, 9.24], [0.0, 0.0, 11.9], [-5.49, 2.59, 11.9], [-7.32, 2.59, 14.55], [-5.47, 5.17, 14.46], [-0.0, 0.02, 17.14], [-5.54, 2.69, 17.2], [-6.11, 0.88, 29.23], [-4.89, 1.74, 27.31], [-6.11, 0.88, 25.4], [-4.89, 1.74, 23.48], [-6.11, 0.88, 21.57], [-4.89, 1.74, 19.65], [-1.23, 1.74, 29.23], [-0.01, 2.6, 27.31], [-1.23, 1.74, 25.4], [-0.01, 2.6, 23.48], [-1.23, 1.74, 21.57], [-0.01, 2.6, 19.65], [-3.67, 2.6, 29.23], [-2.45, 3.46, 27.31], [-3.67, 2.6, 25.4], [-2.45, 3.46, 23.48], [-3.67, 2.6, 21.57], [-2.45, 3.46, 19.65], [-6.11, 3.46, 29.23], [-4.89, 4.33, 27.31], [-6.11, 3.46, 25.4], [-4.89, 4.33, 23.48], [-6.11, 3.46, 21.57], [-4.89, 4.33, 19.65], [-1.23, 4.33, 29.23], [-0.01, 0.01, 27.31], [-1.23, 4.33, 25.4], [-0.01, 0.01, 23.48], [-1.23, 4.33, 21.57], [-0.01, 0.01, 19.65], [-3.67, 0.01, 29.23], [-2.45, 0.88, 27.31], [-3.67, 0.01, 25.4], [-2.45, 0.88, 23.48], [-3.67, 0.01, 21.57], [-2.45, 0.88, 19.65]], "relaxed_positions_A": [[-3.66, 5.17, 6.63], [-1.83, 2.58, 6.61], [-3.66, 2.58, 9.27], [-1.83, 5.17, 9.24], [-3.66, 0.0, 11.9], [-1.83, 2.59, 11.9], [-3.66, 2.59, 14.49], [-1.82, 0.01, 14.45], [-3.66, 0.0, 17.08], [-1.81, 2.52, 16.98], [-0.0, 5.17, 6.63], [-5.49, 2.58, 6.61], [-7.32, 2.58, 9.27], [-5.49, 5.17, 9.24], [0.0, 0.0, 11.9], [-5.49, 2.59, 11.9], [-7.32, 2.59, 14.51], [-5.5, 5.17, 14.45], [0.0, 0.0, 17.13], [-5.51, 2.66, 16.98], [-6.11, 0.87, 29.04], [-4.89, 1.73, 27.13], [-6.11, 0.87, 25.21], [-4.87, 1.74, 23.29], [-6.08, 0.87, 21.41], [-4.91, 1.59, 19.41], [-1.23, 1.73, 29.04], [-0.01, 2.59, 27.13], [-1.23, 1.73, 25.21], [-0.01, 2.59, 23.3], [-1.21, 1.76, 21.34], [-0.01, 2.59, 19.27], [-3.67, 2.59, 29.04], [-2.45, 3.45, 27.13], [-3.67, 2.59, 25.21], [-2.48, 3.44, 23.29], [-3.67, 2.59, 21.31], [-2.44, 3.59, 19.41], [-6.11, 3.45, 29.04], [-4.89, 4.32, 27.13], [-6.11, 3.45, 25.21], [-4.89, 4.32, 23.27], [-6.14, 3.43, 21.34], [-4.97, 4.23, 19.41], [-1.23, 4.32, 29.04], [-0.01, 0.0, 27.13], [-1.23, 4.32, 25.21], [-0.01, 0.0, 23.3], [-1.27, 4.31, 21.41], [-0.02, 0.0, 19.68], [-3.67, 0.0, 29.04], [-2.45, 0.87, 27.13], [-3.67, 0.0, 25.21], [-2.46, 0.86, 23.27], [-3.67, 0.0, 21.31], [-2.37, 0.95, 19.42]], "largest_force_eV_per_A": 0.056}, "run_times": ["structure search with the learned potential PET-MAD and D3 (56 atoms): 65 s on 16 vCPUs (AMD EPYC).", "r²SCAN+rVV10 relaxation of a slab in our DFT code, 3 runs (20 to 56 atoms): 57 to 2,966 s each on 16 vCPUs (Intel Xeon).", "r²SCAN+rVV10 single point of a slab in our DFT code, 3 runs (20 to 56 atoms): 30 to 1,446 s each on 16 vCPUs (Intel Xeon)."]}